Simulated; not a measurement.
{"formula": "MnGeO3", "space_group": "Pbca", "property": "sound speeds, the Debye temperature, and rough estimates of the thermal conductivity", "method": {"name": "Christoffel's equation for sound, starting from the crystal as relaxed in vdW-DF-cx", "program": "VASP 6.6.1", "in_general": "The elastic constants, from strained cells in the ground state's own method, give the speeds and the Debye temperature. Cahill's model gives the conductivity of a glass, and Slack's formula a rough one for the crystal, with no scattering calculated and the anharmonicity guessed from Poisson's ratio. In our test on 51 measured crystals, with r²SCAN's elastic constants, Slack's was typically off by a factor of 2.6, either way. The ground state's own program gives the stresses. Our own scripts fit the elastic constants to them, and apply the published formulas."}, "values": {"longitudinal_sound_speed_of_a_polycrystal_in_km/s": null, "shear_sound_speed_of_a_polycrystal_in_km/s": null, "Debye_mean_of_the_sound_speeds_in_km/s": null, "highest_sound_speed_in_any_direction_in_km/s": null, "lowest_sound_speed_in_any_direction_in_km/s": null, "acoustic_impedance_of_a_polycrystal_in_MRayl": null, "Debye_temperature_from_the_elastic_constants_in_K": null, "least_lattice_thermal_conductivity_at_300_K_by_Cahill's_model_in_W/(m_K)": null, "lattice_thermal_conductivity_at_300_K_by_Slack's_formula_in_W/(m_K)": null}, "structure": {"cell": {"a": 5.459, "b": 19.325, "c": 9.217}, "sites": [["Mn", "8c", 0.1386, 0.1232, 0.1516], ["Mn", "8c", 0.1514, 0.1226, 0.5128], ["Ge", "8c", 0.0368, 0.7295, 0.6569], ["Ge", "8c", 0.202, 0.028, 0.8365], ["O", "8c", 0.0253, 0.6799, 0.1624], ["O", "8c", 0.0476, 0.6907, 0.4862], ["O", "8c", 0.1147, 0.5559, 0.6818], ["O", "8c", 0.1733, 0.5696, 0.9863], ["O", "8c", 0.1795, 0.1922, 0.7216], ["O", "8c", 0.1967, 0.5631, 0.3374]], "relaxed_in": "vdW-DF-cx", "starting_structure": "a calculated one from the Materials Project"}, "notes_on_the_results": {"notes": ["Sound, from the elastic constants by VASP's vdW-DF-cx: not settled, since a strained cell's calculation failed."]}, "run_times": {"this_calculation": ["The learned potential PET-OMat, finite-difference Hessian to precondition DFT's relaxation (80 atoms): 41 s on 4 vCPUs (AMD EPYC).", "VASP, vdW-DF-cx relaxation in a fixed cell for the elastic constants, unfinished (80 atoms, 135 k-points, spin-polarised): 5.0 h on 32 vCPUs (AMD EPYC).", "Together these used 160 vCPU-hours."]}}